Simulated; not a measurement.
{"film": "amorphous In–Zn oxide (In:Zn = 5:1)", "defect": "one added H", "method": "Plane-wave PAW DFT in VASP 6.6.1, with the potentials In_d, Ga_d_GW, Zn, O and H, at 450 eV, in a periodic amorphous cell of about 72 metal atoms, made self-consistent at the one k-point (¼, ¼, ¼). Each run begins with a rough one in PBEsol, which in a charged cell gives a BRMIX warning, as it starts from neutral atoms. Every run is a single point at a structure that r²SCAN relaxed in our DFT code, in a cell that a learned potential had quenched. A defect's structure is a minimum from a search about one site. It needn't be the lowest there, nor its charge the stable one. The cell has one defect for about 100 O, and a uniform background cancels any charge. Its O are matched to the perfect film's by the least movement, which also names any vacant site, and a distance from the defect is from the nearest of that site and its H. The O K edge is the absorption of X-rays by one O's 1s electron, in the dipole approximation, as the mean of three polarisations. The cell is made self-consistent, without spin, with a whole 1s electron or half of one taken from that O and from the cell, in the meta-GGA r²SCAN or LAK. With that density held, the empty levels are found at four special k-points. A line's energy is its level, plus the cost in total energy of the whole hole in the same functional, plus one constant for each method, which puts crystalline ZnO's highest peak at 537.6 eV, the median of seven published spectra, which span 1.1 eV. Lines are Gaussians, 1 eV wide at half height, and there are no vibrations or excitations of a second electron. Everything is for 528 to 548 eV. The edge is where the cross-section first reaches 0.25 Mb, the mean energy is weighted by it, and a peak is a maximum that stands out by 3% of the highest. An initial-state shift is the depth of r²SCAN's 1s level with no hole, less the mean in the perfect cell. For that, the levels of the half of the atoms that lie furthest from the defect are aligned with the perfect cell's. The O is the hydroxyl's, or at a vacancy the one within 4 Å whose level the vacancy changes most, up or down. It's compared with the O at the same site of the perfect film. A film's spectrum would be the mean over all its O. The initial-state shifts aren't corrected for the charged defect's periodic images or background. In, Ga and Zn count as bonded to O within 2.65, 2.35 and 2.5 Å, and to H within 2.45, 2.2 and 2.25, and H to O within 1.3.", "film's_making": "The film is modelled by 7 cubic, periodic and stoichiometric cells of 174 atoms, with no surface and no hydrogen of their own. A learned potential cooled each from a melt, at 30 K/ps from 1,900 to 700 K, at no pressure. Most compositions were cooled more slowly, but those like this one then tend to crystallise. 1 more of this film's cells was dropped for beginning to crystallise. r²SCAN relaxed the cells to zero pressure, though a cube keeps a shear stress of about 1 GPa, and aged them: it put a vacancy (neutral, and +2) or a proton at each O, or a hydride beside each metal atom, relaxed, undid that and relaxed again, and kept any form that was over 0.04 eV lower with no O–O or metal–metal bond. A wider search can still find lower ones. A sputtered or ALD film isn't made so, and its structure may differ.", "known_errors": "At three sites in r²SCAN with a whole hole, a 3×3×3 mesh in place of the four k-points changed the cross-section by 1% on average, and moved the edge and peaks by at most 0.1 eV, though a faint peak can come or go. No larger cell was tried, and no second code has repeated a spectrum.", "lab_check": "Six measured peaks of crystalline β-Ga₂O₃, In₂O₃ and Mg(OH)₂ were compared with our nearest ones. On the scale that we had fixed beforehand, from the highest peaks of ZnO and MgO, r²SCAN's with a whole hole were 1.0 eV off on average, or 30% of the peaks' spacing, which misses our bar of 15%. That matched different peaks of MgO, so after seeing the spectra we set the scale here on ZnO alone. On it the miss is 0.5 eV (15%) with a whole hole in either functional, which is no fresh test. Half a hole does as well on the oxides, but gives no separate first peak in the hydroxide. The heights weren't checked, and we found no measured spectrum of a film like these or of a defect.", "series": "O K edges: added H atoms in amorphous In–Zn oxide (In:Zn = 5:1)", "cell": {"name": "cell 6, site 100", "atoms_with_no_defect": "In60 Zn12 O102", "side_Å": 13.24, "film's_density_g/cm³": 6.63}, "charge": "+1", "hydrogen_is": "a hydroxyl", "atoms_within_4_Å_of_the_defect_or_described_below,_by_their_numbers_in_this_cell,_xyz_in_Å": "H 174: 0.00 0.00 0.00; O 100: -0.10 0.78 -0.64; O 157: -0.04 -1.37 0.87; Zn 69: -0.18 -0.08 -2.39; In 9: 2.05 -1.53 0.67; In 38: -2.47 1.03 -0.55; O 89: -2.15 0.67 1.60; In 8: 1.67 2.11 -0.72; O 138: 2.65 0.50 0.74; Zn 65: -0.84 2.18 1.55; In 13: -1.37 -2.61 -0.40; In 47: -1.09 -0.77 2.73; O 154: -0.21 -2.03 -2.26; O 123: -2.76 -1.05 -0.83; O 77: 2.50 -0.94 -1.56; O 86: 0.96 2.73 1.22; O 146: -1.95 0.87 -2.67; O 107: 0.25 0.88 3.46; In 35: 2.13 1.58 2.55; O 130: -2.28 2.95 0.27; Zn 60: 1.74 -2.62 -2.23; O 169: 0.25 3.67 -1.28", "O": "atom 100", "is": "a hydroxyl's O", "neighbours_(and_how_many_O_each_metal_has)": "Zn at 1.96 Å (4 O), In at 2.21 Å (6 O), In at 2.39 Å (6 O); H at 1.009 Å", "from_the_defect_Å": 1.01, "in_the_perfect_film": "Zn at 1.90 Å (4 O), In at 2.09 Å (6 O), In at 2.22 Å (6 O)", "moved_from_there_Å": 0.07, "initial-state_shift_in_r²SCAN_eV": 0.64, "of_which_the_change_from_the_perfect_film_eV": 1.34, "absorption_in_the_perfect_film": {"cross-section_in_Mb_at_every_0.5_eV_from_528_eV": {"r²SCAN, whole hole": "0.00 0.00 0.00 0.02 0.06 0.12 0.24 0.40 0.51 0.58 0.69 0.71 0.66 0.69 0.71 0.72 0.78 0.81 0.76 0.71 0.73 0.78 0.80 0.72 0.55 0.46 0.46 0.44 0.36 0.33 0.33 0.31 0.28 0.26 0.26 0.28 0.29 0.29 0.29 0.28 0.28", "r²SCAN, half a hole": "0.00 0.01 0.02 0.05 0.10 0.16 0.26 0.42 0.56 0.65 0.73 0.67 0.63 0.76 0.79 0.79 0.85 0.91 0.89 0.86 0.91 0.97 1.00 0.89 0.75 0.69 0.64 0.52 0.45 0.45 0.41 0.37 0.33 0.31 0.32 0.33 0.32 0.32 0.31 0.30 0.33", "LAK, whole hole": "0.00 0.00 0.01 0.03 0.07 0.14 0.26 0.40 0.50 0.56 0.66 0.70 0.66 0.68 0.68 0.70 0.77 0.79 0.74 0.68 0.69 0.74 0.76 0.69 0.54 0.45 0.45 0.43 0.35 0.32 0.32 0.30 0.27 0.26 0.26 0.27 0.28 0.28 0.28 0.27 0.28"}, "peaks_in_eV_(and_Mb)": {"r²SCAN, whole hole": "533.3 (0.72), 536.4 (0.81), 538.9 (0.80)", "r²SCAN, half a hole": "533.0 (0.73), 536.6 (0.92), 538.9 (1.00)", "LAK, whole hole": "533.4 (0.71), 536.4 (0.79), 538.9 (0.76)"}, "edge_eV": {"r²SCAN, whole hole": 531.03, "r²SCAN, half a hole": 530.97, "LAK, whole hole": 530.96}, "mean_energy_eV": {"r²SCAN, whole hole": 538.05, "r²SCAN, half a hole": 538.21, "LAK, whole hole": 538.02}}, "absorption_with_the_defect": {"cross-section_in_Mb_at_every_0.5_eV_from_528_eV": {"r²SCAN, whole hole": "0.00 0.00 0.00 0.00 0.00 0.00 0.00 0.01 0.04 0.09 0.18 0.31 0.45 0.54 0.65 0.70 0.74 0.81 0.84 0.88 1.06 1.29 1.37 1.29 1.15 0.99 0.84 0.68 0.57 0.55 0.48 0.36 0.27 0.24 0.24 0.23 0.23 0.25 0.25 0.27 0.29", "r²SCAN, half a hole": "0.00 0.00 0.00 0.00 0.00 0.00 0.01 0.03 0.07 0.12 0.19 0.33 0.46 0.56 0.62 0.56 0.59 0.74 0.75 0.76 0.88 0.99 1.06 1.14 1.30 1.41 1.28 1.02 1.01 1.12 0.89 0.54 0.40 0.36 0.33 0.31 0.31 0.30 0.30 0.32 0.33", "LAK, whole hole": "0.00 0.00 0.00 0.00 0.00 0.00 0.00 0.01 0.04 0.08 0.17 0.30 0.42 0.51 0.62 0.71 0.76 0.81 0.84 0.86 1.04 1.30 1.39 1.26 1.10 0.95 0.82 0.68 0.56 0.52 0.48 0.38 0.28 0.24 0.24 0.23 0.23 0.24 0.25 0.26 0.28"}, "peaks_in_eV_(and_Mb)": {"r²SCAN, whole hole": "538.9 (1.37)", "r²SCAN, half a hole": "535.0 (0.62), 540.5 (1.41), 542.4 (1.12)", "LAK, whole hole": "538.9 (1.39)"}, "edge_eV": {"r²SCAN, whole hole": 533.27, "r²SCAN, half a hole": 533.24, "LAK, whole hole": 533.32}, "mean_energy_eV": {"r²SCAN, whole hole": 539.32, "r²SCAN, half a hole": 539.93, "LAK, whole hole": 539.34}}, "change_from_the_perfect_film_eV": {"edge": {"r²SCAN, whole hole": 2.24, "r²SCAN, half a hole": 2.27, "LAK, whole hole": 2.36}, "mean energy": {"r²SCAN, whole hole": 1.28, "r²SCAN, half a hole": 1.73, "LAK, whole hole": 1.32}}, "run_times": ["r²SCAN ground state, with core levels and field gradients, in VASP, 2 runs (174 to 175 atoms): 371 to 717 s each on 16 vCPUs (AMD EPYC).", "r²SCAN single point with a core hole, and its absorption at that density, in VASP, 2 runs (174 to 175 atoms): 1,368 to 1,868 s each on 16 vCPUs (AMD EPYC).", "r²SCAN single point with half a core hole, and its absorption at that density, in VASP, 2 runs (174 to 175 atoms): 2,005 to 5,629 s each on 16 vCPUs (AMD EPYC, Intel Xeon).", "LAK single point with a core hole, and its absorption at that density, in VASP, 2 runs (174 to 175 atoms): 2,019 to 2,395 s each on 16 vCPUs (AMD EPYC).", "LAK ground state, with core levels and field gradients, in VASP, 2 runs (174 to 175 atoms): 783 to 874 s each on 16 vCPUs (AMD EPYC, Intel Xeon)."]}